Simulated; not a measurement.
{"formula": "RbIO3", "space_group": "R3m", "property": "phonon spectrum", "method": {"name": "harmonic phonons by finite displacements in r²SCAN", "program": "The DFT code for the forces and phonopy 4.13 for the interpolation, with our own scripts for the force constants and sums", "known_error": "In our tests of r²SCAN on insulators without moments, the highest optical frequency at Γ, without any longitudinal shift, was typically 1.3% from the measured one (91 crystals) and the entropy at 298 K 1.2% (62), with nine in ten within about 6 and 4%, but one soft polar mode was 30% too low."}, "notes": ["The force constants are from frozen waves at 8 distinct wavevectors, on a superlattice that is at least 15 Å across.", "The LO–TO splitting is from Born charges and ε∞ found by perturbation theory with r²SCAN.", "The optical frequencies at Γ are without the shift of the longitudinal modes.", "The sums over the modes are given whether or not the crystal survives to each temperature, and leave out anharmonicity and thermal expansion.", "An instability between the calculated wavevectors could be missed, as could a weak one to a uniform strain.", "The Debye temperature is that of a Debye spectrum with the same mean frequency, and can lie far from the usual one, which rests on the sound waves.", "The dispersion's lines are in the reciprocal axes of the conventional cell, and run from Γ up to the wave that doubles the primitive cell. A point with * is interpolated, which is least sure for the lowest branches, and can make a real mode imaginary. At ζ = 0 the longitudinal modes have their shift for that direction.", "Wavevectors q are in the reciprocal axes of the conventional cell.", "The values leave out spin–orbit coupling.", "The remaining notes are on the crystal's structure and ground state.", "The gap in r²SCAN is typically 20 to 30% too narrow, by our tests.", "With spin–orbit coupling a gap in r²SCAN is usually too narrow, so it needn't be nearer the real one than the gap without."], "caution": "Some of these results are doubtful; see the notes after them.", "structure": {"cell": {"a": 6.404, "c": 7.915}, "sites": [["Rb", "3a", 0, 0, 0], ["I", "3a", 0, 0, 0.4878], ["O", "9b", 0.1445, 0.8555, 0.3796]], "relaxed_in": "r²SCAN", "starting_structure": "a calculated one from the Materials Project"}, "values": {"has_imaginary_modes": null, "highest_frequency_cm-1": 807, "optical_frequencies_at_gamma_cm-1": [78, 79, 79, 123, 160, 160, 295, 295, 336, 721, 721, 754], "highest_longitudinal_frequency_at_gamma_cm-1": 807, "frequencies_at_zone_boundary_cm-1": {"q = (0, 1/2, 1)": [22, 58, 66, 74, 76, 97, 109, 151, 168, 314, 317, 356, 732, 764, 797], "q = (0, 0, 3/2)": [29, 39, 39, 74, 75, 75, 138, 146, 146, 322, 322, 356, 763, 763, 794], "q = (1/2, 0, 1/2)": [58, 58, 62, 65, 85, 101, 113, 160, 174, 303, 307, 355, 720, 743, 801]}, "dispersion_cm-1": {"(ζ, 0, 0)": {"ζ = 0": [0, 0, 0, 78, 79, 98, 123, 160, 167, 295, 308, 336, 721, 754, 807], "ζ = 3/8*": [41, 46, 69, 75, 76, 96, 115, 155, 162, 301, 312, 347, 728, 756, 804], "ζ = 3/4": [54, 61, 68, 70, 83, 86, 111, 145, 156, 313, 316, 359, 743, 758, 796], "ζ = 9/8*": [44, 57, 69, 73, 78, 79, 118, 147, 150, 315, 316, 362, 748, 757, 794], "ζ = 3/2": [22, 58, 66, 74, 76, 97, 109, 151, 168, 314, 317, 356, 732, 764, 797]}, "(ζ, ζ, 0)": {"ζ = 0": [0, 0, 0, 78, 79, 98, 123, 160, 167, 295, 308, 336, 721, 754, 807], "ζ = 1/6*": [33, 37, 56, 74, 82, 94, 119, 158, 163, 299, 311, 343, 725, 756, 805], "ζ = 1/4": [47, 50, 69, 76, 80, 94, 113, 157, 160, 303, 313, 349, 728, 758, 803], "ζ = 1/3*": [54, 60, 65, 68, 84, 99, 108, 151, 163, 308, 315, 353, 730, 761, 800], "ζ = 1/2": [22, 58, 66, 74, 76, 97, 109, 151, 168, 314, 317, 356, 732, 764, 797]}, "(0, 0, ζ)": {"ζ = 0": [0, 0, 0, 79, 79, 98, 123, 160, 160, 295, 295, 377, 721, 721, 782], "ζ = 3/8*": [30, 30, 50, 80, 80, 95, 115, 156, 156, 299, 299, 375, 728, 728, 784], "ζ = 3/4*": [49, 49, 69, 81, 81, 91, 108, 148, 148, 309, 309, 369, 743, 743, 790], "ζ = 9/8*": [49, 49, 56, 70, 77, 77, 130, 145, 145, 318, 318, 360, 757, 757, 794], "ζ = 3/2": [29, 39, 39, 74, 75, 75, 138, 146, 146, 322, 322, 356, 763, 763, 794]}}, "density_of_states": {"bin_width_cm-1": 50, "percent_of_modes": [6, 34, 10, 10, 0, 1, 13, 6, 0, 0, 0, 0, 0, 0, 8, 11, 1]}, "mean_frequency_cm-1": 273, "mean_frequency_by_element_cm-1": {"Rb": 70, "I": 196, "O": 367}, "debye_temperature_of_the_mean_frequency_K": 524, "widest_gap_cm-1": 343, "branch_groups": [{"branches": 9, "range_cm-1": [0, 174], "kinetic_energy_percent": {"O": 41, "Rb": 33, "I": 26}}, {"branches": 2, "range_cm-1": [295, 324], "kinetic_energy_percent": {"O": 92}}, {"branches": 1, "range_cm-1": [336, 377], "kinetic_energy_percent": {"O": 84, "I": 16}}, {"branches": 2, "range_cm-1": [720, 764], "kinetic_energy_percent": {"O": 88, "I": 12}}, {"branches": 1, "range_cm-1": [782, 807], "kinetic_energy_percent": {"O": 90}}], "zero_point_energy_meV_per_atom": 50.8, "vibrational_free_energy_meV_per_atom": {"50 K": 50, "100 K": 45, "200 K": 25, "298 K": -5, "600 K": -132, "1000 K": -358}, "vibrational_entropy_J_per_K_mol_atoms": {"50 K": 5.6, "100 K": 13.5, "200 K": 24.6, "298 K": 32.4, "600 K": 47.9, "1000 K": 60.1}, "isochoric_heat_capacity_J_per_K_mol_atoms": {"50 K": 8.8, "100 K": 13.8, "200 K": 18.2, "298 K": 20.5, "600 K": 23.4, "1000 K": 24.4}, "isochoric_specific_heat_at_298_K_J_per_g_K": 0.395, "mean_on_site_force_constant_N_per_m": {"Rb": 27, "I": 643, "O": 197}, "rms_displacement_along_one_axis_at_298_K_Å": null, "rms_displacement_along_one_axis_at_0_K_Å": null, "rms_displacement_by_axis_at_298_K_Å": null}, "ground_state": {"method": "r²SCAN", "program": "dft", "energy_above_hull_meV_per_atom": 0, "magnetic_order": "none"}, "notes_on_the_results": {"notes": ["The zone's boundary is listed only where a wave doubles the cell. The softest mode there has 69% of its kinetic energy on O, 16% on Rb and 15% on I, and moves the atoms mostly perpendicular to c. O moves furthest.", "A mode at Γ or on the zone's boundary is too soft, beside the calculation's noise, to be sure of its frequency or that it's real, so the displacements are unsettled and may be far off, and the sums at 50 to 200 K are less sure than the rest."]}, "run_times": {"this_property": ["r²SCAN single point, 31 runs: from 7 s (5 atoms, 256 k-points) to 27 s (10 atoms, 128 k-points) on 4 vCPUs (AMD EPYC), summing to 9.5 min.", "r²SCAN single point, 34 runs (20 atoms, 64 k-points): 10 to 17 s each on 16 vCPUs (AMD EPYC), summing to 7.2 min.", "r²SCAN DFPT permittivity and Born charges with their ground state (5 atoms, 108 k-points, further k-points of its own for the field's response): 7 s on 4 vCPUs (AMD EPYC).", "phonopy, phonon spectrum and thermal properties from given force constants (5 atoms): 2 s on 4 vCPUs (AMD EPYC).", "phonopy, phonon density of states from given force constants (5 atoms): 1 s on 4 vCPUs (AMD EPYC).", "phonopy, phonon dispersion from given force constants (5 atoms): 2 s on 4 vCPUs (AMD EPYC).", "Together these used 2.6 vCPU-hours."]}}